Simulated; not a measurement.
{"formula": "Ca5Mo2N7", "space_group": "P-1", "property": "refractive index and optical absorption", "method": {"name": "r²SCAN by independent particles, moved to HSE06's gap, without excitons, local fields, phonons or spin–orbit coupling", "program": "dft", "known_error": "In our tests on 54 crystals with direct gaps over 1.2 eV, it missed the refractive index measured below the gap by 3% on average, while Abbe numbers were about a quarter too high, and absorption near the edge was often only half the measured."}, "notes": ["The onsets share the error of HSE06's gap. In our tests on 150 semiconductors to which it gave 1 to 4 eV, HSE06 missed the measured gap by 0.3 eV on average, and was up to about 1 eV too narrow in ionic ones.", "Coordinates of k are in the reciprocal axes of the conventional cell.", "The remaining notes are on the crystal's structure and ground state.", "The gap in r²SCAN is typically 20 to 30% too narrow, by our tests."], "values": {"refractive_index_at_long_wavelengths": 2.41, "electronic_permittivity": 5.83, "refractive_index_at_589_nm": 2.59, "refractive_index_at_589_nm_by_polarisation": {"at 30° from c": 2.47, "at 35° from a": 2.54, "at 34° from b": 2.75}, "birefringence_at_long_wavelengths": 0.193, "birefringence_at_589_nm": 0.277, "abbe_number": null, "onset_of_direct_absorption_at_1_per_μm_eV": 2.32, "onset_above_band_gap_eV": 0.12, "onset_of_direct_absorption_at_10_per_μm_eV": 3.71, "direct_absorption_at_589_nm_per_μm": 0, "efficiency_of_an_ideal_solar_cell_0.5_μm_thick_by_direct_absorption_percent": 14.4}, "structure": {"cell": {"a": 6.145, "b": 8.923, "c": 8.942, "alpha": 63.99, "beta": 84.44, "gamma": 88.69}, "sites": [["Ca", "2i", 0.0974, 0.2081, 0.4298], ["Ca", "2i", 0.2065, 0.4211, 0.6431], ["Ca", "2i", 0.2446, 0.0168, 0.043], ["Ca", "2i", 0.3291, 0.6003, 0.1837], ["Ca", "2i", 0.4027, 0.8483, 0.7467], ["Mo", "2i", 0.0846, 0.3509, 0.0253], ["Mo", "2i", 0.3756, 0.7874, 0.4211], ["N", "2i", 0.0129, 0.5497, 0.8165], ["N", "2i", 0.0916, 0.8197, 0.9591], ["N", "2i", 0.134, 0.6756, 0.4015], ["N", "2i", 0.2619, 0.9516, 0.4759], ["N", "2i", 0.3685, 0.291, 0.0296], ["N", "2i", 0.4569, 0.1226, 0.7834], ["N", "2i", 0.457, 0.3579, 0.4117]], "relaxed_in": "r²SCAN", "starting_structure": "a guess, made by putting other elements into another crystal's structure, and relaxing or resizing it with learned potentials"}, "ground_state": {"method": "r²SCAN", "program": "dft", "energy_above_hull_meV_per_atom": 11, "magnetic_order": "none"}, "notes_on_the_results": {"notes": ["Every transition is moved up by 0.72 eV, which makes the least direct gap 2.21 eV, as in HSE06. That is also its band gap, to within 0.02 eV.", "The transition across r²SCAN's least direct gap, at the zone-boundary point k = (0.5, 0, 0.5), is weak: its Kane energy 2|p|²/m is 0.05 eV, as a mean over polarisations. The first transition at that point whose mean Kane energy is 1 eV or more lies 1.52 eV higher.", "Some polarisation reaches 1 per μm at 2.22 eV, and at 2.77 eV all of them do, a spread of 0.54 eV. The first polarisation lies at 18° from a and the last at 29° from a, 45° apart. In between, the strongest absorption falls back to 1.6 per μm, at 2.44 eV.", "Up to 9 eV, the mean ε₂, smoothed, has peaks of 6.5 at 4.3 eV and 6.9 at 6.9 eV.", "The mean index rises by 0.1636 from 656 to 486 nm, for an Abbe number of 9.7, which doesn't count, since the crystal absorbs at or near those wavelengths.", "Sunlight (AM1.5G) offers 10.6 mA/cm² above the band gap of 2.20 eV, of which a film 500 nm thick on a mirror, with no reflection at its front, absorbs 8.3. With only the radiative loss of a perfect absorber with that gap, a film's efficiency would be 14.4%."]}, "run_times": {"this_property": ["HSE06 single point with band energies (28 atoms, 45 k-points, bands at 7 k-points): 48 s on 32 vCPUs (AMD EPYC).", "r²SCAN single point with independent-particle optics, 2 runs (28 atoms, 48 k-points): 30 s (1 k-point for the optics, 107 empty bands) and 11 min (161 empty bands) on 16 vCPUs (AMD EPYC).", "Together these used 3.6 vCPU-hours."]}}